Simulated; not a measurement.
{"film": "amorphous In–Ga–Zn oxide (In:Ga:Zn = 2:3:1)", "defect": "one H in an oxygen vacancy", "method": "Plane-wave PAW DFT in VASP 6.6.1, with the potentials In_d, Ga_d_GW, Zn, O and H, at 450 eV, in a periodic amorphous cell of about 72 metal atoms, made self-consistent at the one k-point (¼, ¼, ¼). Each run begins with a rough one in PBEsol, which in a charged cell gives a BRMIX warning, as it starts from neutral atoms. Every run is a single point at a structure that r²SCAN relaxed in our DFT code, in a cell that a learned potential had quenched. A defect's structure is a minimum from a search about one site. It needn't be the lowest there, nor its charge the stable one. The cell has one defect for about 100 O, and a uniform background cancels any charge. Its O are matched to the perfect film's by the least movement, which also names any vacant site, and a distance from the defect is from the nearest of that site and its H. r²SCAN and LAK are meta-GGAs, and HSE06 is a screened hybrid. A hyperfine coupling, as ESR or ENDOR sees it, is between the cell's one unpaired electron and a nucleus, with the atoms at rest, scalar relativity and no spin–orbit coupling. It has an isotropic (Fermi contact) part and a dipolar one, and its principal values include both. The core's polarisation is included for O, and left out for the metals. The nuclear g-factors are 5.586 for ¹H, −0.758 for ¹⁷O, 1.231 for ¹¹⁵In, 1.344 for ⁶⁹Ga and 0.350 for ⁶⁷Zn, from PySCF's table. An atom's spin is that within its own sphere, so the atoms' spins add up to less than one, and H's small sphere holds only about 37% of a neutral H atom's. The spread is the share of the atoms over which the spin lies, by the participation ratio of their spins' sizes. The pattern's standard deviation is that in field of all the ESR lines together, resolved splittings included, from the couplings of all the cell's In, Ga and H, taken as those isotopes, over all directions, at a g of 2 and in a much greater field. It isn't one line's width, and where one nucleus gives most of it, ESR may see separate lines. In, Ga and Zn count as bonded to O within 2.65, 2.35 and 2.5 Å, and to H within 2.45, 2.2 and 2.25, and H to O within 1.3.", "film's_making": "The film is modelled by 8 cubic, periodic and stoichiometric cells of 174 atoms, with no surface and no hydrogen of their own. A learned potential cooled each from a melt, at 10 K/ps from 1,900 to 700 K, at no pressure. r²SCAN relaxed the cells to zero pressure, though a cube keeps a shear stress of about 1 GPa, and aged them: it put a vacancy (neutral, and +2) or a proton at each O, or a hydride beside each metal atom, relaxed, undid that and relaxed again, and kept any form that was over 0.04 eV lower with no O–O or metal–metal bond. A wider search can still find lower ones. A sputtered or ALD film isn't made so, and its structure may differ.", "known_errors": "Such a form is almost never the stable one, and many sites have none. Of about 2,100, 99% lay over the mean of the two neighbouring charges in HSE06, and a neutral H atom by 1.7 to 3.2 eV. In eight small radicals in r²SCAN, each element's largest principal values were on average within 3% of those of PySCF with all electrons. In another, whose spin lies in a p orbital of O, r²SCAN's isotropic part there was 50% too large, and HSE06's 4%. At a Zn with spin in its d shell, the core's term that is left out can exceed the isotropic coupling. In six defects' cells in r²SCAN, four k-points moved the largest isotropic coupling by at most 3%, though in three the gap closed, so a larger cell, which wasn't tried, might not hold the electron so. LAK's and HSE06's values are at r²SCAN's structure, and would differ at their own. No second code has repeated a film.", "lab_check": "Against the largest principal values at ten nuclei, of interstitial Zn in ZnSe, H in CaF₂, muonium in MgO and the radicals ZnH, GaO and InO, HSE06's median miss was 5%, with eight within 30%, which passes our bars of 15% and three quarters. r²SCAN's was 5%, and LAK's 6%. But the only Ga and In among them, in GaO and InO, were 46 and 68% too small in HSE06, 30 and 44% in r²SCAN, and 10 and 12% in LAK. We found no measured coupling of a vacancy, or in a film.", "series": "Hyperfine couplings: single H atoms in oxygen vacancies in amorphous In–Ga–Zn oxide (In:Ga:Zn = 2:3:1)", "cell": {"name": "cell 6, site 103", "atoms_with_no_defect": "In24 Ga36 Zn12 O102", "side_Å": 13.13, "film's_density_g/cm³": 5.81}, "charge": "0", "hydrogen_is": "H on metal", "metals_about_the_vacant_site_in_the_perfect_film": "InGa2", "atoms_within_4_Å_of_the_defect_or_described_below,_by_their_numbers_in_this_cell,_xyz_in_Å": "the vacant site: -0.35 -0.62 -0.02; H 173: 0.00 0.00 0.00; Ga 24: 0.00 1.53 1.01; In 1: -1.15 -0.28 -1.65; Ga 49: -0.31 -2.51 0.01; O 138: 0.05 2.41 -0.62; O 105: -1.27 0.45 2.25; O 85: 1.54 -2.42 0.19; O 158: 1.47 1.02 2.08; In 8: 2.37 -0.74 1.23; Zn 66: -2.41 -1.14 1.85; O 81: -1.47 -2.79 1.50; O 98: -2.38 1.40 -1.21; O 118: -3.59 -0.45 0.49; O 141: 1.05 -1.56 2.81; O 94: -0.79 -2.30 -2.82; O 80: -0.37 0.84 -3.27; O 75: 3.38 0.91 0.22; Zn 65: 0.27 0.10 3.57; O 152: -0.89 -4.13 -0.66; O 160: -0.30 3.08 2.00; O 126: -3.12 -0.91 -2.47; O 101: 2.06 -0.70 -3.03; Ga 55: -1.58 3.01 -1.63; Ga 30: -3.98 -1.49 -0.95; Ga 59: 1.47 0.99 -3.52; In 4: -0.51 -3.20 3.36", "electrons": "one more than O²⁻, OH⁻, H⁻ and H₂ need", "energy_over_the_mean_of_the_two_neighbouring_charges'_forms_in_HSE06_in_dft,_which_is_positive_if_this_form_is_never_the_stable_one_eV": 1.14, "spin's_spread": {"r²SCAN": 0.053, "LAK": 0.05, "HSE06": 0.049}, "atom_with_the_most_spin_in_its_sphere": {"r²SCAN": "Ga 49", "LAK": "Ga 49", "HSE06": "Ga 49"}, "nuclei,_which_are_any_H_and_the_atoms_with_the_most_spin_or_contact_density": [{"nucleus": "¹H of atom 173", "neighbours_(and_how_many_O_each_metal_has)": "Ga at 1.84 Å (4 O), In at 2.03 Å (4 O); nearest O at 2.48 and 2.62 Å", "spin_in_s,_p_and_d": {"r²SCAN": "0.075 0.002 0.000", "LAK": "0.069 0.002 0.000", "HSE06": "0.073 0.002 0.000"}, "isotropic_coupling_MHz": {"r²SCAN": 297, "LAK": 270, "HSE06": 281}, "principal_values_MHz": {"r²SCAN": [290, 293, 307], "LAK": [263, 266, 282], "HSE06": [274, 276, 292]}}, {"nucleus": "⁶⁹Ga of atom 49", "neighbours": "O at 1.84, 1.86 and 1.92 Å; nearest metal In at 2.90 Å", "from_the_defect_Å": 1.9, "in_the_perfect_film": "O at 1.84, 1.86, 1.86 and 1.93 Å; nearest metal Zn at 3.01 Å", "moved_from_there_Å": 0.29, "spin_in_s,_p_and_d": {"r²SCAN": "0.082 0.083 0.007", "LAK": "0.089 0.090 0.006", "HSE06": "0.083 0.085 0.009"}, "isotropic_coupling_MHz": {"r²SCAN": 1605, "LAK": 1734, "HSE06": 1588}, "principal_values_MHz": {"r²SCAN": [1549, 1553, 1712], "LAK": [1671, 1675, 1857], "HSE06": [1532, 1535, 1698]}}, {"nucleus": "¹⁷O of atom 94", "neighbours_(and_how_many_O_each_metal_has)": "In at 2.11 Å (5 O), Ga at 2.14 Å (5 O), In at 2.20 Å (6 O), In at 2.36 Å (4 O)", "from_the_defect_Å": 3.3, "in_the_perfect_film": "In at 2.11 Å (5 O), In at 2.20 Å (6 O), Ga at 2.23 Å (5 O), In at 2.26 Å (5 O)", "moved_from_there_Å": 0.17, "spin_in_s,_p_and_d": {"r²SCAN": "0.008 0.064 0.000", "LAK": "0.008 0.067 0.000", "HSE06": "0.008 0.063 0.000"}, "isotropic_coupling_MHz": {"r²SCAN": -70.0, "LAK": -73.2, "HSE06": -71.4}, "principal_values_MHz": {"r²SCAN": [-57.5, -57.8, -94.8], "LAK": [-60.8, -61.3, -97.5], "HSE06": [-58.6, -58.9, -96.6]}}, {"nucleus": "¹¹⁵In of atom 1", "neighbours": "O at 2.12, 2.14, 2.23 and 2.36 Å; H at 2.03 Å; nearest metal Ga at 2.90 Å", "from_the_defect_Å": 1.84, "in_the_perfect_film": "O at 2.05, 2.08, 2.13, 2.20 and 2.26 Å; nearest metal Ga at 3.19 Å", "moved_from_there_Å": 0.24, "spin_in_s,_p_and_d": {"r²SCAN": "0.032 0.025 0.010", "LAK": "0.032 0.028 0.009", "HSE06": "0.040 0.028 0.011"}, "isotropic_coupling_MHz": {"r²SCAN": 1030, "LAK": 932, "HSE06": 1145}, "principal_values_MHz": {"r²SCAN": [986, 997, 1108], "LAK": [881, 896, 1018], "HSE06": [1096, 1108, 1231]}}, {"nucleus": "⁶⁹Ga of atom 24", "neighbours": "O at 1.85, 1.86, 1.89 and 2.07 Å; H at 1.84 Å; nearest metal Zn at 2.94 Å", "from_the_defect_Å": 1.84, "in_the_perfect_film": "O at 1.85, 1.88, 1.91, 2.01 and 2.23 Å; nearest metal Zn at 2.89 Å", "moved_from_there_Å": 0.2, "spin_in_s,_p_and_d": {"r²SCAN": "0.010 0.017 0.014", "LAK": "0.010 0.018 0.013", "HSE06": "0.010 0.019 0.014"}, "isotropic_coupling_MHz": {"r²SCAN": 179, "LAK": 168, "HSE06": 181}, "principal_values_MHz": {"r²SCAN": [159, 165, 212], "LAK": [148, 153, 202], "HSE06": [161, 165, 215]}}, {"nucleus": "¹⁷O of atom 138", "neighbours_(and_how_many_O_each_metal_has)": "Ga at 1.85 Å (4 O), Ga at 2.01 Å (5 O), In at 2.15 Å (6 O)", "from_the_defect_Å": 2.48, "in_the_perfect_film": "Ga at 1.85 Å (5 O), Ga at 2.08 Å (5 O), In at 2.22 Å (6 O)", "moved_from_there_Å": 0.26, "spin_in_s,_p_and_d": {"r²SCAN": "0.003 0.040 0.000", "LAK": "0.003 0.037 0.000", "HSE06": "0.003 0.036 0.000"}, "isotropic_coupling_MHz": {"r²SCAN": -23.7, "LAK": -24.6, "HSE06": -21.9}, "principal_values_MHz": {"r²SCAN": [-15.4, -15.9, -39.9], "LAK": [-17.2, -17.8, -38.7], "HSE06": [-14.4, -14.8, -36.6]}}, {"nucleus": "¹¹⁵In of atom 4", "neighbours": "O at 2.08, 2.13, 2.14, 2.25, 2.27 and 2.33 Å; nearest metal Ga at 3.18 Å", "from_the_defect_Å": 4.26, "in_the_perfect_film": "O at 2.07, 2.10, 2.15, 2.25, 2.25 and 2.36 Å; nearest metal Ga at 3.17 Å", "moved_from_there_Å": 0.1, "spin_in_s,_p_and_d": {"r²SCAN": "0.002 0.002 0.001", "LAK": "0.002 0.002 0.001", "HSE06": "0.002 0.001 0.001"}, "isotropic_coupling_MHz": {"r²SCAN": 69.3, "LAK": 58.5, "HSE06": 57.3}, "principal_values_MHz": {"r²SCAN": [67.1, 67.2, 73.5], "LAK": [56.2, 56.3, 62.9], "HSE06": [55.2, 55.2, 61.3]}}], "ESR_pattern's_standard_deviation_mT": {"whole": {"r²SCAN": 124.7, "LAK": 118.9, "HSE06": 134.3}, "without_the_nucleus_that_adds_most": {"r²SCAN": 65.8, "LAK": 70.5, "HSE06": 64.8}}, "run_times": ["r²SCAN single point with spin, and hyperfine couplings, in VASP (174 atoms): 1,744 s on 16 vCPUs (Intel Xeon).", "LAK single point with spin, and hyperfine couplings, in VASP (174 atoms): 2,531 s on 16 vCPUs (Intel Xeon).", "HSE06 single point with spin, and hyperfine couplings, in VASP (174 atoms): 2,835 s on 32 vCPUs (AMD EPYC)."]}